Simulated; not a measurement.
{"formula": "KS2O3", "space_group": "Cc", "property": "refractive index and optical absorption", "method": {"name": "r²SCAN by independent particles, moved to HSE06's gap, without excitons, local fields, phonons or spin–orbit coupling", "program": "dft", "known_error": "In our tests on 54 crystals with direct gaps over 1.2 eV, it missed the refractive index measured below the gap by 3% on average, while Abbe numbers were about a quarter too high, and absorption near the edge was often only half the measured."}, "notes": ["Coordinates of k are in the reciprocal axes of the conventional cell.", "The remaining notes are on the crystal's structure and ground state.", "The gap in r²SCAN is typically 20 to 30% too narrow, by our tests."], "values": {"refractive_index_at_long_wavelengths": 1.71, "electronic_permittivity": 2.92, "refractive_index_at_589_nm": 1.74, "refractive_index_at_589_nm_by_polarisation": {"at 28° from a": 1.71, "along b": 1.73, "at 16° from c": 1.77}, "birefringence_at_long_wavelengths": 0.053, "birefringence_at_589_nm": 0.057, "abbe_number": 34, "onset_of_direct_absorption_at_1_per_μm_eV": 5.15, "onset_above_band_gap_eV": 0.04, "onset_of_direct_absorption_at_10_per_μm_eV": 5.39, "direct_absorption_at_589_nm_per_μm": 0, "efficiency_of_an_ideal_solar_cell_0.5_μm_thick_by_direct_absorption_percent": 0.0}, "measured": ["Measured: refractive index 1.6435 (monoclinic, at 656 nm, greatest principal value).", "Measured: refractive index 1.5896 (at 589 nm, least principal value, 298 K).", "Measured: refractive index 1.6057 (at 589 nm, middle principal value).", "Measured: refractive index 1.5896 (monoclinic, at 656 nm, least principal value)."], "structure": {"cell": {"a": 22.225, "b": 8.005, "c": 10.137, "beta": 102.48}, "sites": [["K", "4a", 0, 0.0725, 0], ["K", "4a", 0.1551, 0.4118, 0.0613], ["K", "4a", 0.2053, 0.1151, 0.6763], ["K", "4a", 0.2918, 0.3453, 0.3906], ["S", "4a", 0.0099, 0.4468, 0.1759], ["S", "4a", 0.0319, 0.3104, 0.3458], ["S", "4a", 0.0551, 0.3165, 0.7326], ["S", "4a", 0.1188, 0.1941, 0.3451], ["S", "4a", 0.2727, 0.1699, 0.0069], ["S", "4a", 0.3639, 0.3707, 0.7187], ["S", "4a", 0.3688, 0.2108, 0.023], ["S", "4a", 0.3783, 0.1429, 0.8372], ["O", "4a", 0.0136, 0.1993, 0.6497], ["O", "4a", 0.0585, 0.3012, 0.877], ["O", "4a", 0.1153, 0.3315, 0.6979], ["O", "4a", 0.1162, 0.058, 0.4388], ["O", "4a", 0.1179, 0.1438, 0.2062], ["O", "4a", 0.1674, 0.3167, 0.3959], ["O", "4a", 0.2405, 0.299, 0.9168], ["O", "4a", 0.2595, 0.0012, 0.9537], ["O", "4a", 0.2656, 0.1891, 0.1463], ["O", "4a", 0.2972, 0.3908, 0.6711], ["O", "4a", 0.3917, 0.5041, 0.8089], ["O", "4a", 0.395, 0.3293, 0.6102]], "relaxed_in": "r²SCAN", "starting_structure": "a measured one from the Crystallography Open Database"}, "ground_state": {"method": "r²SCAN", "program": "dft", "energy_above_hull_meV_per_atom": 39, "magnetic_order": "none"}, "notes_on_the_results": {"notes": ["Every transition is moved up by 0.96 eV, which makes the least direct gap 5.15 eV, as in HSE06. The band gap in HSE06 is 5.12 eV, and without phonons nothing is absorbed between the two.", "The transition across r²SCAN's least direct gap, at a point near k = (1, 0.25, 0), is weak: its Kane energy 2|p|²/m is 0.02 eV, as a mean over polarisations. The first transition at that point whose mean Kane energy is 1 eV or more lies 0.64 eV higher.", "Some polarisation reaches 1 per μm at 5.15 eV, and at 5.30 eV all of them do, a spread of 0.15 eV. The first polarisation lies at 10° from c and the last at 23° from a, 89° apart.", "Up to 12 eV, the mean ε₂, smoothed by 0.1 eV, has peaks of 3.5 at 6.0 eV, 2.8 at 7.4 eV, 3.3 at 9.1 eV and 2.8 at 10.1 eV.", "The onsets share the error of HSE06's gap. In our tests on crystals other than halides to which it gave 4 to 6 eV, HSE06 missed 14 measured band gaps by 0.4 eV on average, nearly always too narrow, and 28 edges of absorption by as much, either way."]}, "run_times": {"this_property": ["HSE06 single point with band energies (48 atoms, 9 k-points, bands at 7 k-points): 91 s on 32 vCPUs (AMD EPYC).", "r²SCAN single point with independent-particle optics (48 atoms, 30 k-points, 328 bands, k·p interpolation between the k-points): 1.9 min on 16 vCPUs (AMD EPYC).", "r²SCAN single point with independent-particle optics (48 atoms, 30 k-points, 1 k-point for the optics, 93 empty bands): 57 s on 16 vCPUs (AMD EPYC).", "Together these used 94 vCPU-minutes."]}}